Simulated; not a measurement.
{"formula": "Ba3GdRu2O9", "space_group": "P6_3/mmc", "property": "altermagnetism and spin splitting", "method": {"name": "r²SCAN", "program": "dft", "known_error": "Its classing of a given order agreed with a second analysis for all 137 antiferromagnets in our tests, so it is as sure as the calculated order and structure."}, "notes": ["These values belong to the calculated collinear order, which may well not be the real one, and another order would have others.", "The remaining notes are on the crystal's structure and ground state.", "r²SCAN can choose the wrong magnetic order, or give one to a crystal that really has none."], "caution": "The crystal's structure or ground state is in some doubt; see the notes after the results.", "structure": {"cell": {"a": 5.931, "c": 14.608}, "sites": [["Ba", "2b", 0, 0, 0.25], ["Ba", "4f", "1/3", "2/3", 0.1007], ["Gd", "2a", 0, 0, 0], ["Ru", "4f", "1/3", "2/3", 0.6626], ["O", "6h", 0.5111, 0.0222, 0.25], ["O", "12k", 0.1764, 0.3528, 0.5904]], "relaxed_in": "r²SCAN", "starting_structure": "a measured one from the Crystallography Open Database"}, "values": {"is_altermagnet": false, "largest_spin_moment_within_a_sphere_μB": 6.81, "best_other_order_less_best_altermagnet_meV_per_magnetic_atom": -3.5}, "ground_state": {"method": "r²SCAN", "program": "dft", "energy_above_hull_meV_per_atom": 0, "magnetic_order": "antiferromagnetic"}, "notes_on_the_results": {"notes": ["In the calculated order, Ru spins are parallel out to 2.55 Å, and opposed in 2/3 of the Ru–Ru pairs at 5.86 Å and in 2/3 at 5.93 Å. In the calculated order, Gd spins are opposed in 2/3 of the Gd–Gd pairs at 5.93 Å and in none at 7.30 Å. The real crystal's pattern can be another.", "It isn't an altermagnet, since a translation takes one spin's atoms to the other's, which makes the two spins' bands the same at every k-point. Of the orders that were searched, the best altermagnet lies 3.5 meV per Gd or Ru atom higher. That compares the best order of each sort on the structure and k-points of the search's rougher runs, and so leaves out what each gains by relaxing.", "The remaining notes are on the crystal's structure and ground state.", "Without a U, the gap in r²SCAN of a compound with moments on an open d shell can be several times too narrow.", "The ground state leaves out spin–orbit coupling, which is strong on Ru, and can change or remove the moments, and with them the order and any gap."]}}